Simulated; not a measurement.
{"formula": "Ce3Ga3Ge2O10S3", "space_group": "C2", "property": "relaxed structure and ground state", "method": {"name": "r²SCAN+rVV10", "program": "dft", "in_general": "The crystal is relaxed with density functional theory in a plane-wave PAW code, using r²SCAN+rVV10, with spin. That is r²SCAN, a meta-GGA functional, with the nonlocal rVV10 term for dispersion forces. DFT starts from a learned potential's guess (PET-MAD or PET-OMat) where that lies near the starting structure, and from the starting structure too where the guess goes far. A few collinear magnetic orders are tried wherever a moment survives, and the relaxation keeps the starting symmetry unless such an order lowers it. All this is at 0 K, for perfectly ordered crystals, without zero-point energy, spin–orbit coupling or a Hubbard U.", "caveats": ["The starting structure is from Yan et al., Dalton Transactions, 2025, doi:10.1039/d5dt01100k."]}, "notes": ["r²SCAN leaves the 4f electron of trivalent Ce at the Fermi level, which can make an insulator a metal. A partly filled 4f shell has several states in r²SCAN, and a calculation can end in one that is up to 0.1 eV per atom above the lowest."], "caution": "Some of these results are doubtful; see the notes after them.", "values": {"volume_Å3_per_atom": 15.43, "density_g_per_cm3": 5.28, "formation_energy_eV_per_atom": -2.392, "cohesive_energy_eV_per_atom": 5.63, "band_gap_eV": 0.85, "least_direct_gap_eV": 0.85, "magnetic_order": "ferrimagnetic", "net_spin_moment_μB_per_formula_unit": 1.0, "largest_atomic_spin_moment_μB": 0.93}, "structure": {"cell": {"a": 22.852, "b": 10.059, "c": 14.791, "beta": 130.31}, "sites": [["Ce", "4c", 0.0112, 0, 0.1362], ["Ce", "4c", 0.0143, 0.9944, 0.6393], ["Ce", "4c", 0.1771, 0.5692, 0.8016], ["Ce", "4c", 0.1788, 0.5703, 0.3031], ["Ce", "4c", 0.1887, 0.533, 0.0632], ["Ce", "4c", 0.1922, 0.5292, 0.5664], ["Ga", "2a", 0, 0.5585, 0], ["Ga", "2b", 0, 0.5551, 0.5], ["Ga", "4c", 0.0011, 0.5559, 0.251], ["Ga", "4c", 0.0952, 0.2698, 0.3451], ["Ga", "4c", 0.0951, 0.2697, 0.5951], ["Ga", "4c", 0.0955, 0.2703, 0.8455], ["Ga", "4c", 0.0956, 0.2721, 0.0958], ["Ge", "4c", 0.1659, 0.8651, 0.4113], ["Ge", "4c", 0.1668, 0.8654, 0.6713], ["Ge", "4c", 0.167, 0.8668, 0.1722], ["Ge", "4c", 0.167, 0.8671, 0.9117], ["O", "2a", 0, 0.1914, 0], ["O", "2b", 0, 0.1876, 0.5], ["O", "4c", 0.0002, 0.189, 0.7504], ["O", "4c", 0.0779, 0.9396, 0.343], ["O", "4c", 0.0803, 0.9417, 0.5593], ["O", "4c", 0.0801, 0.9438, 0.0648], ["O", "4c", 0.0816, 0.9466, 0.8518], ["O", "4c", 0.0885, 0.4535, 0.5887], ["O", "4c", 0.0875, 0.454, 0.8378], ["O", "4c", 0.0882, 0.4558, 0.0882], ["O", "4c", 0.0894, 0.4534, 0.3388], ["O", "4c", 0.1593, 0.8659, 0.784], ["O", "4c", 0.1708, 0.6964, 0.4391], ["O", "4c", 0.1714, 0.6984, 0.1535], ["O", "4c", 0.1709, 0.6985, 0.9384], ["O", "4c", 0.1735, 0.6967, 0.6559], ["O", "4c", 0.1734, 0.8655, 0.2987], ["O", "4c", 0.2465, 0.959, 0.5167], ["O", "4c", 0.2489, 0.9569, 0.2291], ["O", "4c", 0.2493, 0.9568, 0.7337], ["O", "4c", 0.2492, 0.9584, 0.0146], ["S", "4c", 0.0063, 0.6828, 0.6312], ["S", "4c", 0.0083, 0.6857, 0.1337], ["S", "4c", 0.1554, 0.195, 0.2802], ["S", "4c", 0.1557, 0.1951, 0.7807], ["S", "4c", 0.1622, 0.2162, 0.5371], ["S", "4c", 0.1638, 0.2198, 0.039]], "relaxed_in": "r²SCAN+rVV10", "starting_structure": "a measured one, from a paper's table", "before_relaxation": {"space_group": "P-62c", "cell": {"a": 10.099, "c": 7.474}, "sites": [["Ce", "6h", 0.0232, 0.3805, 0.25], ["Ga", "6g", 0.8097, 0, 0], ["Ge", "4f", "1/3", "2/3", 0.0131], ["O", "2c", "1/3", "2/3", 0.25], ["O", "6g", 0.177, 0, 0], ["O", "12i", 0.1599, 0.5038, 0.5337], ["S", "6h", 0.014, 0.6902, 0.25]]}}, "notes_on_the_results": {"notes": ["Relaxed Ce₃Ga₃Ge₂O₁₀S₃: space group C2, 84 atoms in the primitive cell, 15.43 Å³ per atom, 5.28 g/cm³", "The crystal began in space group P-62c with 42 atoms in the primitive cell, and lost some of that symmetry.", "Neighbours: Ce1 and Ce5 have 7 O (6 at 2.30 to 2.68 and 1 at 3.13 to 3.14 Å) and 2 S at 3.16 to 3.19 Å [1 more S at 3.76 to 3.77 Å]. Ce2, Ce3, Ce4 and Ce6 have 7 O at 2.31 to 3.00 Å and 2 S at 3.14 to 3.19 Å [1 more S at 3.78 to 3.80 Å]. Ga1, Ga2, Ga3, Ga4, Ga5, Ga6 and Ga7 have 2 O at 1.85 Å (112 to 113° apart) and 2 S at 2.25 to 2.26 Å [GaO₂S₂ tetrahedron, angles 105 to 113°]. Ge1, Ge2, Ge3 and Ge4 have 4 O at 1.73 to 1.78 Å [GeO₄, with angles of 99 to 117°]. O1, O2, O3, O8, O9, O10 and O11 have 2 Ga at 1.85 Å (127 to 128° apart) and 2 Ce at 2.66 to 2.71 Å. O4, O5, O6, O7, O13, O14, O15, O16, O18, O19, O20 and O21 have 1 Ge at 1.73 Å and 2 Ce at 2.30 to 2.50 Å. O12 and O17 have 2 Ge at 1.78 Å (171 to 172° apart) and 3 Ce at 2.84 to 3.14 Å. S1, S2, S3, S4, S5 and S6 have 2 Ga at 2.25 to 2.26 Å (110° apart) and 2 Ce at 3.14 to 3.19 Å. The shortest Ga–Ga distance is 3.31 Å, Ce–Ge 3.44 Å, Ge–Ge 3.55 Å, Ce–Ga 3.60 Å and Ce–Ce 3.72 Å.", "Formation energy: −2.392 eV per atom, from fcc Ce (space group Fm-3m), α-Ga (space group Cmce), Ge (space group Fd-3m), O₂ molecules and orthorhombic S₈ (space group Fddd).", "Magnetism: undecided, since the runs disagree on how the lowest states rank. One has opposed spins and no net moment, and the results here are for another, which is ferrimagnetic, with a net moment of 1.00 μB per formula unit (μ₀M = 0.036 T). Spins are opposed in all of the Ce4–Ce5 pairs at 3.72 Å and in none of the Ce1–Ce1 pairs at 3.72 Å. The moments within atomic spheres, whose radii are about 0.4 of each atom's shortest bond and so grow with it, are Ce1 0.93, Ce2 0.93, Ce4 0.93, Ce3 0.93, Ce6 −0.93, Ce5 −0.93 μB.", "This is the lowest state found from 16 collinear starts. On the structure relaxed from parallel spins, rougher runs with fewer k-points give the states these energies in meV per Ce, by the share of Ce–Ce pairs that are opposed: half at 3.73 Å, 2/3 at 5.21 Å and none at 5.83 Å, −40; half at 3.73 Å, 2/3 at 5.21 Å and 2/3 at 5.83 Å, −40; half at 3.73 Å, none at 5.21 Å and none at 5.83 Å, −40; all at 3.73 Å, none at 5.21 Å and none at 5.83 Å, −16.3; this order (2/3 at 3.73 Å, 2/3 at 5.21 Å and 2/3 at 5.83 Å), −10.3; parallel, 0. With each relaxed and with the full k-points, this state lies 165 meV per Ce below parallel spins. The order that is lowest in the list has no final run to set against this one, so the pattern of the opposed spins is in doubt. The list leaves out further states, from −4.1 up.", "This order ends lower than in the list, after a relaxation that shifts atoms by up to 0.13 Å.", "In our runs on such 4f spins, the parallel order and the best opposed one mostly lie within a few meV, so a difference this large probably comes from another filling of the 4f orbitals. It isn't counted as a coupling of the spins, and the order is in doubt.", "Band gap (r²SCAN+rVV10): 0.85 eV, direct, at Γ. Both edges belong to the majority spin. The valence bands are as high at the zone-boundary point k = (0.5, 0.5, 0), to within 0.01 eV. Here k is in the reciprocal axes of the conventional cell."], "on_the_method": {"caveats": ["The order that is lowest in the list has no final run to set against this one, so the pattern of the opposed spins is in doubt.", "In our runs on such 4f spins, the parallel order and the best opposed one mostly lie within a few meV, so a difference this large probably comes from another filling of the 4f orbitals. It isn't counted as a coupling of the spins, and the order is in doubt.", "Its ground state is ferrimagnetic by opposed spins, unequal in size or number, on sites that are all alike in the starting structure."]}}, "run_times": {"this_calculation": ["The learned potential PET-MAD, first guess at the structure, which DFT may not use (42 atoms): 15 s on 4 vCPUs (AMD EPYC).", "r²SCAN+rVV10 single point, 18 runs: from 50 s (42 atoms, 36 k-points, light settings) to 28 min (42 atoms, 36 k-points, spin-polarised, light settings) on 16 vCPUs, summing to 2.7 h.", "r²SCAN+rVV10 single point, 6 runs (84 atoms, spin-polarised): from 32 min (32 k-points, light settings) to 88 min (36 k-points) on 32 vCPUs, summing to 4.9 h.", "r²SCAN+rVV10 relaxation, 2 runs (42 atoms, spin-polarised): 11 min (80 k-points, 7 steps) and 18 min (36 k-points, 9 steps) on 16 vCPUs.", "r²SCAN+rVV10 relaxation (84 atoms, 3×3×3 k-mesh, spin-polarised, 15 steps): 4.3 h on 32 vCPUs (AMD EPYC).", "r²SCAN+rVV10 single point, with its SCF unconverged, 6 runs (spin-polarised): from 11 min (42 atoms, 36 k-points, light settings) to 1.8 h (84 atoms, 32 k-points, light settings) on 16 vCPUs, summing to 5.2 h.", "r²SCAN+rVV10 single point, stopped by an error (42 atoms, 36 k-points, spin-polarised, light settings): 8.9 min on 16 vCPUs (AMD EPYC).", "r²SCAN+rVV10 relaxation, with its SCF unconverged (84 atoms, 3×3×3 k-mesh, spin-polarised): 75 min on 16 vCPUs (Intel Xeon).", "r²SCAN+rVV10 single point with band energies, with its SCF unconverged, 2 runs (84 atoms, 36 k-points, spin-polarised): 53 min (bands at 20 k-points) and 68 min (bands at 48 k-points) on 16 vCPUs.", "r²SCAN+rVV10 single point with band energies, 2 runs (84 atoms, 36 k-points, spin-polarised): 67 min (bands at 20 k-points) and 90 min (bands at 48 k-points) on 16 vCPUs (AMD EPYC).", "Together these used 523 vCPU-hours."]}}